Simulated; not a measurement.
{"formula": "ZrPdSb", "space_group": "Pnma", "property": "surface energy and work function", "of": {"face": "(2 1 0)", "termination": "Sb, with Zr at 0.18 Å beneath it as cut"}, "method": {"name": "r²SCAN on a slab", "program": "dft", "known_error": "In our r²SCAN tests, work functions were 0.2 eV too low on average and up to 0.7 (37 faces of 16 crystals), and five elements' mean surface energies within 21% of measurement; compounds' are untested."}, "notes": ["The surface stress is rough: in our test on one face of a metal, it went from 0.8 to 1.9 N/m with the mesh and the thickness.", "The cut breaks 13.6 Zr–Pd (3.09 to 3.24 Å), 9.1 Pd–Sb (2.64 to 2.73 Å), 9.1 Zr–Sb (3.00 to 3.06 Å) and 4.5 Zr–Zr (3.52 Å) bonds per nm², for the two new faces together.", "The slab is bare and stoichiometric. A learned potential (PET-OMat) chose its cut and starting positions, from which r²SCAN relaxed it. A reconstruction may have been missed, and no other thickness was tried.", "The values leave out spin–orbit coupling."], "values": {"surface_energy_J_per_m2": 1.02, "work_function_eV": 4.16, "tensile_surface_stress_averaged_over_directions_N_per_m": 2.5, "outer_atoms_move_out_from_slab_middle_A": {"Sb": 0.07}}, "structure": {"cell": {"a": 6.837, "b": 4.339, "c": 7.974}, "sites": [["Zr", "4c", 0.0169, 0.25, 0.1969], ["Pd", "4c", 0.1646, 0.25, 0.5744], ["Sb", "4c", 0.2666, 0.25, 0.8949]], "relaxed_in": "r²SCAN", "starting_structure": "a measured one from the Crystallography Open Database", "slab": {"atoms": 48, "thickness_A": 10.7, "surface_cell": {"a": 7.97, "b": 11.05, "gamma": 90.0}}}, "ground_state": {"method": "r²SCAN", "program": "dft", "energy_above_hull_meV_per_atom": 29, "magnetic_order": "none"}, "run_times": {"this_property": ["The learned potential PET-OMat, first guess at the structure, which DFT may not use (12 atoms): 12 s on 4 vCPUs (AMD EPYC).", "The learned potential PET-OMat, screening and relaxations of candidate slabs, 3 runs (at most 112 atoms): from 43 s (1 face) to 4.1 min (13 faces) on 16 vCPUs (AMD EPYC), summing to 5.7 min.", "r²SCAN relaxation in a fixed cell, 3 runs (cell with vacuum): from 39 s (24 atoms, 45 k-points, 6 steps) to 70 s (48 atoms, 20 k-points, 5 steps) on 16 vCPUs (AMD EPYC), summing to 2.7 min.", "r²SCAN single point, 2 runs: 60 s (12 atoms, 875 k-points) and 1.8 min (48 atoms, 35 k-points, cell with vacuum) on 4 vCPUs (AMD EPYC 9R45).", "r²SCAN single point, 4 runs: from 18 s (12 atoms, 910 k-points) to 30 s (24 atoms, 104 k-points, cell with vacuum) on 16 vCPUs (AMD EPYC), summing to 98 s.", "Together these used 2.9 vCPU-hours.", "These runs were for 3 cuts of its faces together."]}}